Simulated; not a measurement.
{"formula": "W3CoB3", "space_group": "Cmcm", "property": "surface energy and work function", "of": {"face": "(0 0 1)", "termination": "half a plane of Co, with WB at 1.12 Å beneath it as cut"}, "method": {"name": "r²SCAN on a slab", "program": "dft", "known_error": "In our r²SCAN tests, work functions were 0.2 eV too low on average and up to 0.7 (37 faces of 16 crystals), and five elements' mean surface energies within 21% of measurement; compounds' are untested."}, "notes": ["The slab has no spin, so any moment that Co would take up at the face is left out.", "The surface stress is rough: in our test on one face of a metal, it went from 0.8 to 1.9 N/m with the mesh and the thickness.", "The cut leaves half of one plane on each side, and a face that ends in a whole plane can have very different values.", "The cut breaks 30.0 W–Co (2.64 to 2.68 Å), 15.0 Co–B (2.05 Å), 15.0 W–B (2.48 Å) and 15.0 W–W (2.85 Å) bonds per nm², for the two new faces together.", "The slab is bare and stoichiometric. A learned potential (PET-OMat) chose its cut and starting positions, from which r²SCAN relaxed it. A reconstruction may have been missed, and no other thickness was tried.", "The values leave out spin–orbit coupling."], "values": {"surface_energy_J_per_m2": 3.88, "work_function_eV": 4.7, "tensile_surface_stress_averaged_over_directions_N_per_m": 4.2, "outer_atoms_move_out_from_slab_middle_A": {"Co": -0.19}}, "structure": {"cell": {"a": 3.167, "b": 8.412, "c": 10.727}, "sites": [["W", "4c", 0, 0.0014, 0.25], ["W", "8f", 0, 0.2886, 0.1063], ["Co", "4a", 0, 0, 0], ["B", "4c", 0, 0.7085, 0.25], ["B", "8f", 0, 0.4151, 0.6022]], "relaxed_in": "r²SCAN", "starting_structure": "a measured one from the Crystallography Open Database", "slab": {"atoms": 28, "thickness_A": 10.7, "surface_cell": {"a": 4.49, "b": 6.35, "gamma": 69.1}}}, "ground_state": {"method": "r²SCAN", "program": "dft", "energy_above_hull_meV_per_atom": 0, "magnetic_order": "none"}, "notes_on_the_results": {"notes": ["Another cut of this face gives 3.9 J/m², as the mean of its two sides."]}, "run_times": {"this_property": ["The learned potential PET-OMat, first guess at the structure, which DFT may not use (14 atoms): 8 s on 4 vCPUs (Intel Xeon).", "The learned potential PET-OMat, screening and relaxations of candidate slabs, 4 runs: from 29 s (at most 112 atoms, 1 face) to 3.2 min (at most 112 atoms, 13 faces) on 16 vCPUs (Intel Xeon), summing to 5.2 min.", "r²SCAN relaxation in a fixed cell (70 atoms, 24 k-points, cell with vacuum, 7 steps): 86 s on 16 vCPUs (AMD EPYC).", "r²SCAN single point (70 atoms, 54 k-points, cell with vacuum): 61 s on 16 vCPUs (AMD EPYC).", "r²SCAN single point (14 atoms, 1,674 k-points): 2.0 min on 4 vCPUs (AMD EPYC).", "r²SCAN relaxation in a fixed cell, 3 runs (cell with vacuum): from 19 s (14 atoms, 144 k-points, 5 steps) to 92 s (98 atoms, 20 k-points, 7 steps) on 16 vCPUs (AMD EPYC), summing to 2.4 min.", "r²SCAN single point, 6 runs: from 20 s (14 atoms, 2,268 k-points) to 1.7 min (98 atoms, 42 k-points, cell with vacuum) on 16 vCPUs (AMD EPYC), summing to 5.2 min.", "Together these used 4.2 vCPU-hours.", "These runs were for 4 cuts of its faces together."]}}